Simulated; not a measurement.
{"formula": "La2PdGe", "space_group": "Amm2", "property": "electric field gradients and quadrupole couplings", "method": {"name": "r²SCAN", "program": "our DFT code", "known_error": "In our tests on 74 crystals, 83 quadrupole couplings of various elements lay typically 10% from the measured ones, and within 25% four times in five, though small ones can be far off."}, "notes": ["The gradients are for atoms at rest. Vzz is the tensor's principal value of largest size. A coupling is the size of eQVzz/h, for the isotope's tabulated quadrupole moment Q (Stone, IAEA, INDC(NDS)-0833, 2021). A site's number counts its element's sites in the structure's order.", "The gradient at Pd is what is left of large parts that cancel. In our repeats of gradients over 0.3 × 10²¹ V/m² that passed our other checks, our DFT code's and VASP's sizes differed by over a quarter at 3 of 36 sites of Pd and 12 of 55 of Pt."], "caution": "Some of these results are doubtful; see the notes after them.", "structure": {"cell": {"a": 4.44, "b": 4.215, "c": 11.454}, "sites": [["La", "2a", 0, 0, 0], ["La", "2b", 0.5, 0, 0.2711], ["Pd", "2a", 0, 0, 0.714], ["Ge", "2b", 0.5, 0, 0.5593]], "relaxed_in": "r²SCAN", "starting_structure": "a guess, made by putting other elements into a known structure and scaling its cell"}, "values": {"sites": {"La1": {"Vzz_1e21_V_per_m2": 10.3, "asymmetry": 0.12, "Vzz_axis": "along c (towards a neighbouring Pd)", "isotope": "139La", "quadrupole_coupling_size_MHz": 51.3, "highest_NQR_line_MHz": 11.0}, "La2": {"Vzz_1e21_V_per_m2": -4.88, "asymmetry": 0.79, "Vzz_axis": "along c (towards a neighbouring Ge)", "isotope": "139La", "quadrupole_coupling_size_MHz": 24.3, "highest_NQR_line_MHz": 4.87}, "Pd": {"Vzz_1e21_V_per_m2": 13.3, "asymmetry": 0.12, "isotope": "105Pd", "quadrupole_coupling_size_MHz": 212, "highest_NQR_line_MHz": 63.4}, "Ge": {"Vzz_1e21_V_per_m2": -5.03, "asymmetry": 0.72, "isotope": "73Ge", "quadrupole_coupling_size_MHz": 23.8, "highest_NQR_line_MHz": 3.8}}}, "ground_state": {"method": "r²SCAN", "program": "our DFT code", "energy_above_hull_meV_per_atom": 33, "magnetic_order": "none"}, "notes_on_the_results": {"notes": ["At Pd and Ge, a coarser mesh of k-points may change the gradient by up to a quarter, or by 0.04 × 10²¹ V/m² where it is small."]}, "run_times": {"this_property": ["Our DFT code, r²SCAN single point with electric field gradients, 2 runs (4 atoms): 21 s (3,528 k-points) and 47 s (9,438 k-points) on 16 vCPUs (AMD EPYC)."]}}